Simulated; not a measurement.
{"formula": "SrIrGa6", "space_group": "P4/mmm", "property": "Mössbauer parameters", "of": {"nucleus": "193Ir"}, "method": {"name": "r²SCAN", "program": "dft", "known_error": "These runs use's own PAW data, which differ from the ground state's."}, "notes": ["Spin–orbit coupling is left out, which can move the gradients at and beside Ir. In our tests it moved some heavy elements' by next to nothing, and Bi's in Bi₂Se₃ by over half.", "The line was fitted to shifts from −2.26 to +0.26 mm/s, so one outside that range may be further off."], "structure": {"cell": {"a": 4.311, "c": 8.286}, "sites": [["Sr", "1a", 0, 0, 0], ["Ir", "1b", 0, 0, 0.5], ["Ga", "2h", 0.5, 0.5, 0.1493], ["Ga", "4i", 0, 0.5, 0.3345]], "relaxed_in": "r²SCAN", "starting_structure": "a calculated one from the Alexandria database"}, "values": {"sites": {"Ir": {"isomer_shift_mm_per_s": 0.29, "quadrupole_splitting_mm_per_s": 0.58, "Vzz_1e21_V_per_m2": 3.73, "asymmetry": 0, "Vzz_axis": "along c"}}}, "ground_state": {"method": "r²SCAN", "program": "dft", "energy_above_hull_meV_per_atom": 16, "magnetic_order": "none"}, "notes_on_the_results": {"notes": ["The parameters are for atoms at rest. Velocities are for the γ ray of 73 keV. The splitting has the sign of eQVzz, for the ground level's tabulated quadrupole moment Q of +751 mb (Stone, IAEA, INDC(NDS)-0833, 2021).", "By Löwdin's projections in the DFT code, Ir's d orbitals hold 8.21 electrons, and dxy + dx²−y² − (dxz + dyz)/2 − dz² is −0.03, with z along the axis of Vzz. These counts move charge from anions to cations, so they compare only between sites with like neighbours, and to about 0.03 electron. A positive imbalance makes Vzz more positive, but uneven p orbitals, which aren't counted, often outweigh it.", "The isomer shift is against Ir metal, from the density at the nucleus by a straight line that is fitted to the measured shifts of 7 sites. So few sites make the known error itself unsure, and five of them are complex ions, which we calculated in salts of our own choice."]}, "run_times": {"this_property": ["r²SCAN single point with electric field gradients (8 atoms, 2,560 k-points): 29 s on 4 vCPUs (Intel Xeon).", "r²SCAN single point with electric field gradients on a coarser k-mesh as a check (8 atoms, 1,210 k-points): 81 s on 4 vCPUs (Intel Xeon).", "r²SCAN single point (8 atoms, 576 k-points): 19 s on 4 vCPUs (AMD EPYC).", "Together these used 8.6 vCPU-minutes."]}}